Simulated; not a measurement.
{"material": "amorphous Sb₂₃Ag₁₅Ge₁₄Te₄₈", "family": "infrared chalcogenide glasses", "design": {"base": "Te", "second": "Sb", "second_percent": 23, "third": "Ge", "third_percent": 14, "fourth": "Ag", "fourth_percent": 15}, "nominal_atomic_percent": {"Ag": 15.0, "Ge": 14.0, "Sb": 23.0, "Te": 48.0}, "method": "One cell of this glass, which learned potentials quenched from the melt and DFT then relaxed. One cell's values scatter about the glass's. The melts were cooled under a load, which was chosen to bring six trial glasses near their measured densities. So fast a quench leaves more disorder than a real glass has, and the composition may really crystallise or unmix. VASP then calculated the cells in r²SCAN+rVV10 at one k-point, without spin. A cell counts as relaxed if no force is over 0.15 eV/Å. A learned potential proposes how the ions follow a strain or a field, and directions in which it slides are pinned. That can leave one cell's modulus a fifth too high. The moduli are Voigt's averages, an upper bound. Neighbours are counted within 0.4 Å of the sum of their covalent radii but not across four-membered rings, and their means are over the atoms. The mean bond length averages each kind of bond's median. The formation energy is from the elements' crystals and molecules, whose runs had their own cutoff and k-meshes, with no correction. The electrons' responses are plain r²SCAN's. The spectrum is of independent electrons on a finer mesh, with the empty bands raised by HSE06's shift. Tauc's line is fitted where α is 100,000 to 400,000 per cm. The index is at 1550 nm, from that spectrum alone. The index leaves out the defects' absorption, below the Tauc gap or under 0.25 eV in r²SCAN. A nearly gapless cell's index can be a fifth from the others'.", "check_against_measurements": {"summary": "Against measurements on chalcogenide films and glasses, this method's mean error, and its root-mean-square error in a change, were: density 3% low and 4% (32 cases, and 1 with no value); Young's modulus 14% low and 20% (32 cases); index 7% high and 11% (18 cases); dielectric constant κ 4% high and 24% (8 cases, and 2 with no value); Tauc gap 22% low and 29% (27 cases). Over amorphous materials of all sorts, they were 1% high and 2% for 50 bond lengths, and 1% high and 13% for 53 coordination numbers. Between like materials the Tauc gap did no better than predicting no change. There were too few cases to judge dielectric constant κ. No formation energy or thermal conductivity was compared.", "properties": {"density": {"bar": "met", "least_change_taken_as_resolved": "10%"}, "Young's modulus": {"bar": "missed, with an error in a change of 20%, against a bar of 13% and 44% for predicting no change", "least_change_taken_as_resolved": "22%"}, "refractive index": {"bar": "missed, with an error in a change of 11%, against a bar of 3.5% and 22% for predicting no change", "least_change_taken_as_resolved": "13%"}, "mean bond length": {"bar": "missed, with an error in a change of 2.7% among films, against a bar of 2% and 22% for predicting no change", "least_change_taken_as_resolved": "4%"}, "mean coordination number": {"bar": "missed, with an error in a change of 13% (15% among films), against a bar of 10% and 69% for predicting no change", "least_change_taken_as_resolved": "17%"}}, "failed": {"Tauc gap, between like materials": "an error in a change of 29%, against a bar of 9% and 24% for predicting no change"}}, "atoms_in_the_cell": {"Ag": 15, "Ge": 14, "Sb": 23, "Te": 48}, "density_g_per_cm3": 6.293, "youngs_modulus_gpa": 30.725, "mean_coordination": 3.58, "mean_bond_length_angstrom": 2.839, "formation_energy_ev_per_atom": 0.025, "refractive_index": 5.18, "tauc_gap_ev": 0.439, "bulk_modulus_gpa": 24.542, "shear_modulus_gpa": 11.896, "hse06_gap_between_levels_at_gamma_ev": 0.394, "failures": ["It gave no response to a field. Its gap in r²SCAN is under 0.25 eV, which is too narrow for a finite field."], "structure_from_the_learned_potential": {"cubic_cell_side_angstrom": 14.326, "positions_angstrom": {"Ag": [[10.665, 9.561, 14.214], [11.292, 8.979, 9.763], [0.995, 4.082, 8.236], [10.684, 13.726, 1.586], [11.062, 7.239, 1.551], [13.172, 2.573, 13.545], [14.105, 12.077, 10.943], [0.058, 4.54, 4.478], [2.458, 0.528, 5.991], [1.334, 7.129, 3.623], [5.499, 8.472, 4.813], [14.135, 7.376, 1.211], [9.509, 0.64, 3.815], [8.71, 0.766, 14.05], [8.748, 8.744, 8.013]], "Ge": [[13.633, 12.92, 3.783], [1.389, 11.681, 0.367], [3.88, 0.891, 10.34], [10.222, 7.193, 11.194], [6.192, 13.407, 4.623], [5.47, 2.983, 14.263], [12.054, 5.834, 12.167], [4.448, 10.434, 2.232], [9.76, 2.946, 0.822], [1.496, 1.818, 3.214], [7.662, 1.762, 10.7], [14.274, 6.759, 7.174], [10.256, 12.994, 9.147], [6.767, 2.606, 3.969]], "Sb": [[11.909, 0.647, 8.412], [9.566, 12.331, 11.642], [13.923, 0.421, 10.464], [8.169, 12.143, 5.873], [7.069, 9.425, 13.465], [4.944, 4.829, 10.958], [8.043, 10.624, 2.941], [4.211, 11.672, 4.584], [10.478, 4.22, 4.451], [13.837, 11.46, 7.958], [9.836, 6.586, 6.425], [5.212, 11.564, 10.987], [3.586, 5.123, 3.056], [4.041, 5.861, 6.874], [6.243, 8.542, 2.083], [13.372, 12.802, 1.048], [11.828, 9.744, 4.54], [7.737, 4.749, 7.285], [10.695, 2.358, 10.453], [3.175, 7.329, 13.998], [3.117, 13.756, 0.234], [1.527, 5.368, 12.592], [8.862, 5.154, 10.15]], "Te": [[11.223, 0.626, 12.646], [12.889, 3.423, 6.613], [1.897, 9.79, 2.128], [8.033, 13.984, 8.171], [9.434, 8.273, 3.632], [0.339, 10.92, 5.194], [5.002, 8.019, 11.981], [1.702, 1.325, 8.722], [6.677, 6.797, 9.162], [5.253, 11.891, 0.264], [2.508, 13.505, 3.193], [5.191, 1.028, 5.985], [13.3, 3.764, 11.008], [7.146, 0.247, 2.452], [13.063, 7.074, 4.778], [5.072, 13.16, 8.628], [9.049, 7.346, 13.59], [6.543, 0.089, 12.413], [0.982, 4.884, 1.769], [11.871, 5.602, 8.166], [11.734, 4.821, 0.289], [1.553, 10.404, 12.401], [11.074, 12.667, 4.362], [11.87, 10.753, 11.937], [2.598, 13.033, 11.656], [6.179, 5.651, 4.979], [4.354, 2.487, 2.385], [6.509, 10.087, 6.798], [3.345, 2.837, 12.621], [10.813, 10.821, 7.717], [0.458, 1.017, 0.738], [7.729, 3.933, 12.407], [3.628, 9.649, 9.544], [12.679, 9.696, 1.804], [5.256, 5.655, 0.611], [2.549, 3.796, 5.665], [5.527, 2.713, 9.104], [14.066, 8.824, 8.938], [9.047, 11.74, 0.54], [7.892, 10.2, 10.555], [13.913, 7.605, 12.714], [2.792, 8.11, 5.75], [14.095, 0.784, 5.183], [2.623, 11.731, 7.896], [11.6, 2.015, 2.557], [2.417, 5.893, 9.911], [9.125, 2.31, 6.004], [8.332, 4.569, 2.437]]}}, "structure_relaxed_by_dft": {"cubic_cell_side_angstrom": 14.503, "positions_angstrom": {"Ag": [[10.804, 9.718, 14.419], [11.366, 9.093, 9.957], [1.115, 4.165, 8.296], [10.792, 13.777, 1.673], [10.91, 7.474, 1.649], [13.001, 2.486, 14.249], [13.967, 12.189, 10.847], [0.026, 4.552, 4.547], [2.373, 0.162, 6.39], [1.293, 7.186, 3.619], [5.833, 8.546, 4.824], [0.068, 7.659, 1.074], [9.623, 0.648, 3.849], [9.021, 0.64, 14.245], [8.829, 8.846, 8.258]], "Ge": [[13.769, 13.075, 3.952], [1.391, 11.853, 0.415], [3.949, 0.916, 10.425], [10.396, 7.17, 11.279], [6.242, 13.54, 4.755], [5.681, 2.746, 14.204], [12.124, 5.795, 12.482], [4.525, 10.31, 2.217], [9.888, 3.055, 0.73], [1.724, 1.679, 3.297], [7.718, 1.922, 11.092], [14.394, 6.852, 7.315], [10.443, 13.172, 9.223], [6.792, 2.593, 3.985]], "Sb": [[12.175, 0.711, 8.603], [9.622, 12.549, 11.712], [14.231, 0.406, 10.631], [8.299, 12.341, 5.983], [7.21, 9.542, 13.531], [4.864, 4.798, 11.141], [8.008, 10.766, 2.942], [4.363, 11.644, 4.625], [10.586, 4.554, 4.249], [13.759, 11.656, 7.968], [9.995, 6.56, 6.453], [5.269, 11.829, 11.089], [3.612, 5.186, 2.832], [3.974, 5.931, 6.815], [6.437, 8.479, 2.025], [13.572, 12.994, 1.233], [11.961, 9.816, 4.634], [7.878, 4.72, 7.251], [10.891, 2.31, 10.718], [3.141, 7.776, 13.892], [3.216, 13.859, 0.314], [1.474, 5.64, 12.712], [8.935, 5.149, 10.248]], "Te": [[11.391, 0.435, 12.775], [13.226, 3.514, 6.971], [1.889, 9.868, 2.174], [8.294, 14.264, 8.137], [9.484, 8.467, 3.81], [0.325, 11.038, 5.302], [5.125, 8.151, 11.923], [1.766, 1.428, 8.914], [6.936, 6.863, 9.111], [5.25, 11.841, 0.264], [2.639, 13.548, 3.241], [5.058, 0.96, 6.031], [13.431, 3.588, 11.642], [7.223, 0.202, 2.572], [13.254, 7.136, 4.886], [5.146, 13.399, 8.663], [9.207, 7.506, 13.665], [6.567, 0.355, 12.983], [0.935, 5.007, 1.762], [12.0, 5.628, 8.346], [11.817, 5.112, 0.533], [1.412, 10.756, 12.484], [11.2, 12.824, 4.46], [11.87, 10.899, 12.1], [2.669, 13.241, 11.838], [6.219, 5.713, 5.052], [4.549, 2.526, 2.29], [6.656, 10.215, 6.87], [3.378, 2.901, 12.742], [10.9, 10.859, 7.831], [0.575, 0.967, 0.79], [7.682, 4.2, 12.628], [3.796, 9.866, 9.719], [12.815, 9.788, 1.856], [5.044, 5.919, 0.369], [2.584, 3.776, 5.584], [5.64, 2.734, 9.267], [14.296, 9.068, 8.967], [9.128, 11.857, 0.579], [7.944, 10.308, 10.72], [13.967, 7.699, 12.792], [2.957, 8.224, 5.548], [14.396, 0.78, 5.21], [2.766, 12.055, 7.891], [11.712, 1.888, 2.35], [2.383, 5.961, 9.998], [9.592, 2.499, 5.913], [8.317, 4.524, 2.432]]}}, "run_times": ["melt and quench on the learned potential PET-MAD-S 1.6 (with VASP's single points, to correct its pressure), 6 runs (100 atoms): 4,669 to 4,781 s each on 4 vCPUs (AMD EPYC).", "r²SCAN+rVV10 relaxation in VASP, 6 runs (100 atoms): 673 to 1,951 s each on 16 vCPUs (AMD EPYC).", "r²SCAN response to a field in VASP (100 atoms): 4,956 s on 16 vCPUs (AMD EPYC).", "r²SCAN+rVV10 force constants in VASP (100 atoms): 656 s on 16 vCPUs (Intel Xeon).", "r²SCAN+rVV10 elastic constants in VASP, 6 runs (100 atoms): 1,015 to 3,693 s each on 16 vCPUs (AMD EPYC, Intel Xeon).", "HSE06 levels in VASP, 4 runs (100 atoms): 221 to 337 s each on 16 vCPUs (AMD EPYC, Intel Xeon).", "r²SCAN optical spectrum in VASP, 4 runs (100 atoms): 694 to 2,692 s each on 16 vCPUs (AMD EPYC).", "r²SCAN response to a field in VASP, with no result, 3 runs: 73 to 126 s each on 16 vCPUs (AMD EPYC, Intel Xeon)."]}